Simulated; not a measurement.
{"step": "CF3C(O)CC(CF)O* → CC(O)CC(CF3)O* + F*", "face": "θ-CuAl₂(001)", "about": "Part of a network of reactions for the thermal atomic layer deposition of CuAl2 on itself. The slab was cut from the crystal at rev-vdW-DF2's lattice (a = 6.044, c = 4.870 Å), and is 7.1 Å thick, with its lowest 55% of atoms held and Al outermost. In rev-vdW-DF2 it had the lowest surface energy of 29 endings of 9 low-index faces that aren't polar, each in its smallest cell, at chemical potentials midway between those of the film's equilibria with its two neighbouring solids. In rev-vdW-DF2's tests of this slab with Cl, CO and an adatom, a finer k-mesh than the energies' moved an energy of adsorption by up to 0.07 eV (5.8%), a wider cell (where the site was the same) by 0.02 eV (1.8%), and more held layers by 0.10 eV (8.0%), where the percentages are of those energies' mean size. The film is taken to be this form of the crystal, though it may grow in another, or be amorphous.", "method": "Plane-wave PAW DFT in our DFT code. rev-vdW-DF2 made the structures and vibrations, from starts that learned potentials proposed, and r²SCAN+rVV10, optB88-vdW and RPBE are single points on those structures. optB88-vdW is close kin to rev-vdW-DF2, so their agreement shows little, and RPBE has no dispersion, so it binds large fragments too weakly. A star marks what is adsorbed. Each fragment is alone in its cell on a clean face, where a film that grows is crowded and rough. Energies are electronic, with no zero-point energy unless they say so. The slab is Al80Cu30, with its lowest 60 atoms held, in a cell of 1.83 nm² by 25 Å, with a dipole correction. Its k-mesh is 2×2 shifted for structures and 3×3 for energies, which are extrapolated from a Gaussian smearing of 0.2 eV. Each energy had a search for lower electronic states. rev-vdW-DF2's also tested for a magnet, and the other methods have spin only where it found one. Wavenumbers are with the slab held still, so by the reduced mass the stretch of a bond to one of its atoms is too low, by up to about half where that atom is much the lighter. Reactants and products are each at their lowest found, and apart, from runs that aren't among those timed here. Atoms count as bonded within 1.22 times the sum of their covalent radii plus 0.1 Å, and hollows of different stacking aren't told apart.", "search": "The learned potential PET-MAD began 18 scans and 40 guesses with the bonds half made, and refined the lowest, which it also tried at 24 other places. Another learned potential climbed from 32 copies of the lowest tops. DFT tried 3 of the lowest paths, and a lower one may exist. Moves between sites and conformers are taken to be faster than the step. One calculator jumped between all these structures, which is the likely cause of any warning on its trajectory's energy.", "known_errors": ["Against 15 barriers of small molecules on Ru, Rh, Ir and NiAl, derived from measurements (three are those of functionals that match molecular beams, one of them RPBE), the mean absolute error was 0.41 eV (46% of the mean size) in rev-vdW-DF2, 0.50 (55%) in r²SCAN+rVV10, 0.35 (39%) in optB88-vdW and 0.16 (18%) in RPBE. On average rev-vdW-DF2 put the 7 from the gas 0.56 eV (77%) too low, the 5 splittings on the surface 0.29 eV (31%) too low and the 3 recombinations 0.28 eV (22%) too high. In rev-vdW-DF2, 29 differences between them of over 0.2 eV (0.87 on average) were 58% off, and 86% had the right sign. So rev-vdW-DF2 missed our pass mark (0.2 eV and 25%, with differences under 50% off and 85% right in sign). RPBE met it. Trends between faces are barely tested. No measured case had a halogen, a precursor or a large ligand, or was on Mo or a silicide.", "A random 162 steps were searched again on PET-MAD alone, about three times as hard and from another seed. In rev-vdW-DF2 its top was over 0.1 eV lower (about 14% of a typical barrier) in 24, and that much higher in 11. Only 10 of the lower ones were converged saddles that lead to the products, and those were at most 0.5 eV lower.", "As a test of the program alone, VASP made r²SCAN+rVV10 single points on the same structures for 1099 steps of smaller fragments without spin. Its barriers differed from our DFT code's by a mean 0.004 eV (0.6% of their mean size), and by at most 0.03."], "outcome": "The top is a saddle that was converged on DFT's forces, with a negative curvature along its mode. DFT relaxations from its two sides gave the structures before and after it. Those could stop at 0.05 eV/Å, so either may be a shelf and no true minimum.", "top_above_the_reactants_eV": {"rev-vdW-DF2": 0.31, "r²SCAN+rVV10": 0.41, "optB88-vdW": 0.28, "RPBE": 0.3, "range": "0.13 eV, 40% of their mean size (0.13 eV without RPBE)"}, "reaction_energy_eV": {"rev-vdW-DF2": -1.88, "r²SCAN+rVV10": -1.74, "optB88-vdW": -1.92, "RPBE": -2.01, "range": "0.27 eV, 14% of their mean size (0.18 eV without RPBE)", "signs": "agree"}, "rates": {"about": "By transition-state theory, at kT/h over the highest in free energy of the top and the two sides, with no tunnelling, diffusion or count of equivalent paths. Where two fragments meet, a constant is per site, and is to be multiplied by both coverages. The adsorbate's atoms vibrate harmonically on a rigid slab, with imaginary modes and those under 50 cm⁻¹ raised to that, which understates the entropy of what is loosely bound.", "°C": [200, 300, 400], "forward": {"rev-vdW-DF2_zero_point_change_to_the_top_eV": -0.04, "rev-vdW-DF2_prefactor_over_the_top_at_300_°C_per_s": "1.2e+13", "log10_rate_constant_per_s": {"rev-vdW-DF2": [10.2, 10.7, 11.1], "r²SCAN+rVV10": [9.1, 9.8, 10.3], "optB88-vdW": [10.5, 11.0, 11.4], "RPBE": [10.3, 10.8, 11.2], "range": [1.4, 1.2, 1.1], "range_without_RPBE": [1.4, 1.2, 1.1]}}, "backward": {"rev-vdW-DF2_zero_point_change_to_the_top_eV": -0.03, "rev-vdW-DF2_prefactor_over_the_top_at_300_°C_per_s": "5.4e+12", "log10_rate_constant_per_s": {"rev-vdW-DF2": [-10.4, -6.3, -3.5], "r²SCAN+rVV10": [-9.9, -6.0, -3.1], "optB88-vdW": [-10.4, -6.4, -3.5], "RPBE": [-11.6, -7.3, -4.3], "range": [1.7, 1.3, 1.2], "range_without_RPBE": [0.5, 0.4, 0.4]}}}, "in_rev-vdW-DF2": {"apart": {"CF3C(O)CC(CF)O*": "O to 1 Al (×2); C to 1 Al (×2); F to 1 Al", "CC(O)CC(CF3)O*": "C to 3 Al; C to 1 Al (×2); O to 1 Al (×2)", "F*": "F to 1 Al"}, "along_the_path": {"before": {"eV_against_the_top_on_the_structures_mesh": -0.16, "parting_C3–F4_Å": 1.53, "bonded": "O to 1 Al (×2); C to 1 Al (×2); F to 1 Al"}, "top": {"eV_against_the_top_on_the_structures_mesh": 0.0, "parting_C3–F4_Å": 2.05, "bonded": "O to 1 Al (×2); C to 1 Al (×2); F to 1 Al"}, "after": {"eV_against_the_top_on_the_structures_mesh": -2.37, "parting_C3–F4_Å": 3.52, "bonded": "O to 1 Al (×2); C to 1 Al (×2); C to 3 Al; F to 2 Al"}}, "at_the_top": {"bonds_to_the_slab_Å": {"O1–Al(s)": [1.82], "C3–Al(s)": [1.93], "F4–Al(s)": [1.77], "C5–Al(s)": [1.97], "O7–Al(s)": [1.82]}, "own_bonds_Å": {"O1–C2": 1.37, "C2–C3": 1.37, "C2–C5": 1.44, "C5–C6": 1.37, "C6–O7": 1.32, "C6–C8": 1.53, "C8–F9": 1.35, "C8–F10": 1.37, "C8–F11": 1.34}, "bader_charge_e": -3.54, "bader_charges_e": {"O1": -1.24, "C2": 0.53, "C3": -0.61, "F4": -0.82, "C5": -0.6, "C6": 0.66, "O7": -1.32, "C8": 1.74, "F9": -0.62, "F10": -0.63, "F11": -0.63}, "work_function_eV": {"clean": 4.06, "with_it": 4.82}, "largest_move_of_a_slab_atom_Å": 0.68, "wavenumbers_cm-1": "189i 29 54 69 108 116 136 150 201 218 266 286 354 380 401 464 492 496 527 568 614 628 692 705 778 962 1039 1106 1133 1173 1259 1456 1532", "structure_Å": "O1 0.00 0.00 1.98; C2 -1.07 0.85 2.07; C3 -2.19 0.14 1.74; F4 -3.77 1.43 1.85; C5 -0.83 2.27 2.05; C6 0.22 2.92 2.62; O7 0.81 4.00 2.13; C8 0.94 2.42 3.87; F9 1.16 3.43 4.74; F10 2.17 1.91 3.53; F11 0.27 1.45 4.52; Al(s) 0.70 -0.14 0.30; Al(s) -2.68 -0.96 0.23; Al(s) -4.61 1.69 0.31; Al(s) -1.49 2.67 0.24; Al(s) 0.75 4.40 0.35"}}, "notes": ["Whatever has over nine atoms other than H is in a wider cell than the rest. Each energy is taken against its own cell's clean slab."], "doubts": ["Some of these results are doubtful; see the notes after them."], "notes_on_the_results": {"doubts": ["CF3C(O)CC(CF)O* moves an atom of the slab by 0.89 Å, so it doesn't simply lie on the face as that was cut.", "CC(O)CC(CF3)O* moves distant atoms of the slab by up to 0.53 Å, so its energy may include a change of the face itself."]}, "run_times": ["a search for a fragment's poses with the learned potential PET-MAD (121 atoms): 1,016 s on 16 vCPUs (AMD EPYC).", "a search for a step's saddles with the learned potential PET-MAD, 2 runs (121 atoms): 678 to 1,094 s each on 16 vCPUs (AMD EPYC).", "rev-vdW-DF2 search for a saddle and its ends in our DFT code, with the learned potential PET-MAD choosing the steps (121 atoms): 1,931 s on 16 vCPUs (AMD EPYC).", "rev-vdW-DF2 relaxation of a slab in our DFT code (110 atoms): 31 s on 16 vCPUs (AMD EPYC).", "rev-vdW-DF2 single point on a slab in our DFT code, with a search for lower electronic states, 3 runs (110 to 121 atoms): 31 to 302 s each on 16 vCPUs (AMD EPYC).", "r²SCAN+rVV10 single point on a slab in our DFT code, with a search for lower electronic states, 2 runs (110 to 121 atoms): 165 to 316 s each on 16 vCPUs (AMD EPYC).", "optB88-vdW single point on a slab in our DFT code, with a search for lower electronic states, 2 runs (110 to 121 atoms): 66 to 119 s each on 16 vCPUs (AMD EPYC).", "RPBE single point on a slab in our DFT code, with a search for lower electronic states, 2 runs (110 to 121 atoms): 41 to 96 s each on 16 vCPUs (AMD EPYC).", "searches for saddles and their ends with a learned potential, and not DFT (121 atoms): 15 s on one shared H100.", "rev-vdW-DF2 force constants of an adsorbate by finite differences in our DFT code, 2 runs (121 atoms): 1,134 to 1,180 s each on 16 vCPUs (AMD EPYC)."]}